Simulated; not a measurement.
{"formula": "TiAg", "space_group": "P4/nmm", "property": "core-level shift in X-ray photoemission", "of": {"line": "Ag 3d", "reference": "silver, in space group 225"}, "method": {"name": "r²SCAN without spin–orbit coupling, with a core electron lifted to the Fermi level on one atom in a supercell of 32 atoms, and the valence electrons relaxed (ΔSCF). Our own script subtracts the reference crystal's result", "program": "VASP 6.6.1", "known_error": "In our tests on 43 lines of metals it missed the measured shifts by 0.3 eV on average, and Pd's and Pt's in intermetallics were about 0.6 too high."}, "notes": ["A positive shift is a higher binding energy than the reference's. The initial-state part is from the level's depth in the ground state, and the screening part is positive where the hole is screened less well than in the reference. Satellites, vibrations and surfaces are left out.", "The level's depth is from the crystal's own cell, and the screening part from two runs of the supercell with the same settings, with the hole and without. There the hole's atom is a species of its own, and the others may have softer PAW files.", "The reference was calculated at its measured structure."], "values": {"binding_energy_from_the_fermi_level_eV": 368.62, "binding_energy_shift_eV": 0.32, "initial_state_part_eV": 0.39, "screening_part_eV": -0.07, "counted_from": "the Fermi level", "reference_counted_from": "the Fermi level"}, "structure": {"origin_choice": 2, "cell": {"a": 2.898, "c": 8.16}, "sites": [["Ti", "2c", 0.25, 0.25, 0.1158], ["Ag", "2c", 0.25, 0.25, 0.6273]], "relaxed_in": "r²SCAN", "starting_structure": "a calculated one from the Materials Project"}, "ground_state": {"method": "r²SCAN", "program": "our DFT code", "energy_above_hull_meV_per_atom": 0, "magnetic_order": "none"}, "run_times": {"this_property": ["VASP, r²SCAN ground state with its core levels, 2 runs: 19 s (1 atom, 23×23×23 k-mesh) and 80 s (4 atoms, 3,072 k-points) on 16 vCPUs (AMD EPYC).", "VASP, r²SCAN ΔSCF core-level binding energy from a ground state and a core-hole run, 2 runs: 3.0 min (27 atoms, 4×4×4 k-mesh) and 9.2 min (32 atoms, 75 k-points) on 16 vCPUs (AMD EPYC).", "Together these used 3.7 vCPU-hours.", "Its runs, timed or not, include those on its reference."]}}